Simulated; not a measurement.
{"formula": "C26H30N8NiS4", "space_group": "P-1", "property": "effective masses", "method": {"name": "r²SCAN+rVV10 without spin–orbit coupling or phonons, as the bare bands' conductivity masses, averaged over each edge's carriers at 300 K", "program": "The DFT code and BoltzTraP2 26.3.1"}, "notes": ["A carrier's mass is the harmonic mean over directions.", "The distance to the next band is the least at one k-point, among the states within 0.1 eV of the edge.", "A density-of-states mass gives the effective density of states at 300 K, and can lie under the conductivity mass where a band isn't parabolic.", "Values are capped at 50 mₑ. A heavier mass is only rough, and the interpolation's noise can make it far too light.", "Coordinates of k are in the reciprocal axes of the conventional cell."], "caution": "Some of these results are doubtful; see the notes after them.", "values": {"electron_mass_mₑ": "over 50", "electron_masses_by_direction_mₑ": {"at 8° from [111]": "over 50", "at 10° from [1−10]": "over 50", "at 4° from [11−1]": "over 50"}, "electron_density_of_states_mass_mₑ": 19, "effective_density_of_conduction_states_at_300_K_per_cm3": 2.1e+21, "conduction_bottom_at": "zone-boundary point k = (0, 0.5, −0.5)", "distance_to_the_next_conduction_band_eV": 0.18, "hole_mass_mₑ": "over 50", "hole_masses_by_direction_mₑ": {"at 13° from [110]": "over 50", "at 9° from the normal to the ab plane": "over 50", "at 12° from [1−10]": "over 50"}, "hole_density_of_states_mass_mₑ": 15, "effective_density_of_valence_states_at_300_K_per_cm3": 1.4e+21, "valence_top_at": "zone-boundary point k = (0.5, 0, −0.5)", "distance_to_the_next_valence_band_eV": 0.8}, "structure": {"cell": {"a": 8.375, "b": 8.624, "c": 10.785, "alpha": 105.57, "beta": 99.63, "gamma": 104.9}, "sites": [["Ni", "1a", 0, 0, 0], ["C", "2i", 0.116, 0.3026, 0.2608], ["C", "2i", 0.1291, 0.4595, 0.3521], ["C", "2i", 0.116, 0.3525, 0.8373], ["C", "2i", 0.1913, 1.0041, 0.6169], ["C", "2i", 0.2196, 0.2078, 0.2842], ["C", "2i", 0.3451, 0.2562, 0.404], ["C", "2i", 0.3207, 0.5889, 0.0833], ["C", "2i", 0.2949, 0.5184, 0.7218], ["C", "2i", 0.3742, 1.0105, 0.6656], ["C", "2i", 0.3558, 0.604, 0.9621], ["C", "2i", 0.4245, 0.1322, 0.9063], ["C", "2i", 0.4102, 0.7131, 0.2014], ["C", "2i", 0.5089, 0.2511, 1.0275], ["N", "2i", 0.136, 0.5907, 0.4224], ["N", "2i", 0.2647, 0.4895, 0.844], ["N", "2i", 0.4495, 0.2894, 0.5011], ["N", "2i", 0.4643, 0.1481, 0.7928], ["H", "2i", 0.0257, 0.4028, 0.8843], ["H", "2i", 0.1182, 0.9879, 0.6901], ["H", "2i", 0.0519, 0.2803, 0.7338], ["H", "2i", 0.1311, 0.8954, 0.5263], ["H", "2i", 0.1877, 0.1196, 0.595], ["H", "2i", 0.1522, 0.2677, 0.8876], ["H", "2i", 0.2214, 0.481, 0.0848], ["H", "2i", 0.2072, 0.4137, 0.6373], ["H", "2i", 0.271, 0.635, 0.7145], ["H", "2i", 0.322, 1.0192, 0.8957], ["H", "2i", 0.3795, 0.8915, 0.6804], ["H", "2i", 0.386, 0.7068, 0.2957], ["H", "2i", 0.4478, 0.0326, 0.5943], ["H", "2i", 0.4698, 0.229, 0.1135], ["H", "2i", 0.4253, 0.5256, 0.7155], ["S", "2i", 0.0388, 0.7704, 0.889], ["S", "2i", 0.196, 0.0166, 0.1653]], "relaxed_in": "r²SCAN+rVV10", "starting_structure": "a measured one from the Crystallography Open Database"}, "ground_state": {"method": "r²SCAN+rVV10", "program": "dft", "energy_above_hull_meV_per_atom": 224, "magnetic_order": "none"}, "notes_on_the_results": {"notes": ["The conduction band comes within 0.02 eV of its bottom at the zone-boundary point k = (0.5, 0, −0.5) too.", "Electrons, whose edge lies at the zone-boundary point k = (0, 0.5, −0.5): 170 mₑ at 8° from [111], 450 at 10° from [1−10] and 3800 at 4° from [11−1], with a harmonic mean of 360. Their band comes within 0.02 eV of that edge at the zone-boundary point k = (0.5, 0, −0.5), where the gap counts as direct. Their density-of-states mass, with all bands and valleys, is 18.9 mₑ. At the edge's own wavevector, the next band lies 0.28 eV higher. Among the states within 0.1 eV of the edge, that vertical distance falls to about 0.18 eV.", "Holes, whose edge lies at the zone-boundary point k = (0.5, 0, −0.5): 84 mₑ at 13° from [110], 140 at 9° from the normal to the ab plane and 240 at 12° from [1−10], with a harmonic mean of 130. Their density-of-states mass, with all bands and valleys, is 14.7 mₑ. At the edge's own wavevector, the next band lies 0.86 eV lower. Among the states within 0.1 eV of the edge, that vertical distance falls to about 0.80 eV.", "HSE06 puts the conduction bottom at zone-boundary point k = (0.5, 0, 0), so the electrons' masses may differ from these.", "The gap of these bands, 1.36 eV, is well under HSE06's with spin–orbit coupling, 2.36, so their edges may be other states than the real ones, or have other shapes.", "The remaining notes are on the crystal's structure and ground state.", "The crystal's relaxation moved far from the starting structure.", "Its volume ends 8% smaller and its cell's b ends 8% shorter than in the measured structure from which it began. The calculation leaves out thermal and zero-point expansion.", "In our tests on crystals of molecules, so narrow a gap in r²SCAN+rVV10 was typically 40 to 50% narrower than HSE06's."], "on_the_method": {"known_error": "We have no test on crystals of molecules or on bands as narrow as its electrons' and holes', whose masses depend strongly on the functional, and whose real carriers often hop as small polarons."}}, "run_times": {"this_property": ["r²SCAN+rVV10 single point with band energies, 4 runs (69 atoms, 18 k-points): from 25 s (bands at 42 k-points) to 1.8 min (bands at 320 k-points) on 16 vCPUs (Intel Xeon), summing to 4.4 min.", "BoltzTraP2, band interpolation and Boltzmann transport (69 atoms, 4 bands, 81 irreducible k-points): 3 s on 4 vCPUs (AMD EPYC).", "Together these used 70 vCPU-minutes."]}}